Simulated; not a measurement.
{"formula": "Mg2FeMoO6", "space_group": "P1", "property": "orbital make-up of the electronic states", "method": {"name": "r²SCAN+U (U = 2.5 eV on Fe and 2.7 eV on Mo), with Löwdin's projections of the states", "program": "our DFT code", "known_error": "In our tests on eleven compounds of Cr to Ni, VASP's U, which acts on other orbitals than our DFT code's, gave the d states 1 to 9 points more of the valence edge, in one made the lowest empty state another band's, and moved the d states' centre up by up to 0.4 eV and the anion's p down by up to 0.6 in the five where those were compared, while another choice of orbitals often changes a share by 10 to 60% of itself."}, "notes": ["Our DFT code projects the states on free atoms' orbitals, made orthogonal by Löwdin's method, and our own script averages over energy, so counts and shares are approximate.", "A shell's centre is the mean energy of the middle 80% of its filled states, over all its element's atoms, and its marks are the means around their 10% and 90% points. Its count includes its share of the bonds, so a formally empty shell has one too.", "What a shell has below the lowest energy that is counted, as in the 2s bands of N, O and F, is left out, so its count can be short.", "Energies are from the valence-band top, and states are counted down to −12 eV. A shell may have gaps between its marks, so its centre is a mean and needn't be a level. Weight in a distant band can pull a mark far out, and the centre too.", "The U lowers the filled states of the shell that it acts on and raises the empty ones, so these figures depend on its size.", "The shares of the highest filled and the lowest empty state are means over any states that are degenerate with them. Those within 0.3 eV can differ, since a flatter band nearby can outweigh that state.", "The rest of the states lies in shells that aren't named, such as most elements' outer s, or in no orbital, as between the atoms. Most metals' empty p shells aren't projected on, so their neighbours' counts and shares take in part of that weight.", "The remaining notes are on the crystal's structure and ground state.", "In our tests on oxides, the gap in r²SCAN with a U missed measured ones by 0.5 eV on average, and was about as often too wide as too narrow.", "r²SCAN+U can choose the wrong magnetic order, or give one to a crystal that really has none."], "caution": "The crystal's structure or ground state is in some doubt; see the notes after the results.", "structure": {"cell": {"a": 5.14, "b": 5.152, "c": 5.476, "alpha": 117.19, "beta": 90.99, "gamma": 119.63}, "sites": [["Mg", "1a", 0, 0, 0], ["Mg", "1a", 0.4955, 0.993, 0.4919], ["Fe", "1a", 0.7792, 0.5619, 0.3486], ["Mo", "1a", 0.294, 0.5882, 0.8791], ["O", "1a", 0.1017, 0.7772, 0.1697], ["O", "1a", 0.1915, 0.7581, 0.6842], ["O", "1a", 0.3918, 0.4867, 0.1756], ["O", "1a", 0.5571, 0.4829, 0.6935], ["O", "1a", 0.6753, 0.0599, 0.1626], ["O", "1a", 0.9267, 0.1368, 0.6966]], "relaxed_in": "r²SCAN+U (U = 2.5 eV on Fe and 2.7 eV on Mo)", "starting_structure": "a calculated one from the Alexandria database"}, "values": {"filled_shells": {"Fe 3d": {"electrons_per_atom": 6.1, "centre_eV": -3.59, "lower_mark_eV": -6.3, "upper_mark_eV": -0.4}, "Mo 4d": {"electrons_per_atom": 3.3, "centre_eV": -6.18, "lower_mark_eV": -7.2, "upper_mark_eV": -3.5}, "O 2p": {"electrons_per_atom": 5.1, "centre_eV": -4.19, "lower_mark_eV": -6.7, "upper_mark_eV": -2.2}}, "shares_within_0.3_eV_of_the_valence_band_top_percent": {"Fe 3d": 83, "O 2p": 12, "Mo 4d": 4, "the rest": 2}, "shares_within_0.3_eV_of_the_conduction_band_bottom_percent": {"Mo 4d": 61, "O 2p": 27, "Fe 3d": 3, "the rest": 9}, "shares_of_the_highest_filled_state_percent": {"Fe 3d": 86, "O 2p": 11, "Mo 4d": 1, "the rest": 2}, "shares_of_the_lowest_empty_state_percent": {"Mo 4d": 63, "O 2p": 23, "Fe 3d": 3, "the rest": 11}}, "ground_state": {"method": "r²SCAN+U", "program": "our DFT code", "energy_above_hull_meV_per_atom": 77, "magnetic_order": "antiferromagnetic"}, "notes_on_the_results": {"notes": ["The remaining notes are on the crystal's structure and ground state.", "The electrons with a U may settle in several states, and this is the lowest that a search found in this cell."]}, "run_times": {"this_property": ["Our DFT code, r²SCAN+U single point with density of states (20 atoms, 144 k-points, 880-point k-mesh for the density of states, spin-polarised): 4.5 min on 16 vCPUs (AMD EPYC)."]}}